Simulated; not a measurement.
{"formula": "C8H6ClNO", "space_group": "P2_1/c", "property": "refractive index and optical absorption", "method": {"name": "r²SCAN+rVV10 by independent particles, moved to HSE06's gap, without excitons, local fields, phonons or spin–orbit coupling", "program": "dft", "known_error": "In our tests on three crystals of molecules or rare-gas atoms the refractive index was 6 to 9% too high, partly because their relaxed cells are denser than the measured ones."}, "notes": ["Local fields, which are strong in a molecule or a molecular ion, would lower the index most along its bonds, and can halve the birefringence, though they hardly changed a carbonate's.", "The onsets rest on HSE06's gap, which is too narrow in such crystals, and leave out excitons, which lower a real edge and so take back much of that error, or reverse it. In our two tests, that gap lay 0.3 and 0.4 eV above the measured edge of absorption.", "Coordinates of k are in the reciprocal axes of the conventional cell.", "The remaining notes are on the crystal's structure and ground state.", "In a crystal of molecules, the gap in r²SCAN+rVV10 was typically 35 to 45% narrower than by G₀W₀ in our tests."], "caution": "The crystal's structure or ground state is in some doubt; see the notes after the results.", "values": {"refractive_index_at_long_wavelengths": 1.8, "electronic_permittivity": 3.23, "refractive_index_at_589_nm": 1.85, "refractive_index_at_589_nm_by_polarisation": {"at 29° from a": 1.56, "along b": 1.85, "at 27° from c": 2.1}, "birefringence_at_long_wavelengths": 0.472, "birefringence_at_589_nm": 0.534, "abbe_number": 21, "onset_of_direct_absorption_at_1_per_μm_eV": 4.19, "onset_above_band_gap_eV": 0.0, "onset_of_direct_absorption_at_10_per_μm_eV": 4.6, "direct_absorption_at_589_nm_per_μm": 0, "efficiency_of_an_ideal_solar_cell_0.5_μm_thick_by_direct_absorption_percent": 0.0}, "structure": {"cell": {"a": 3.97, "b": 12.295, "c": 14.463, "beta": 91.89}, "sites": [["C", "4e", 0.0143, 0.1018, 0.1505], ["C", "4e", 0.0772, 0.5468, 0.2708], ["C", "4e", 0.0784, 0.7099, 0.3674], ["C", "4e", 0.0602, 0.2417, 0.0414], ["C", "4e", 0.2582, 0.6065, 0.2074], ["C", "4e", 0.2637, 0.7344, 0.8036], ["C", "4e", 0.2469, 0.14, 0.0127], ["C", "4e", 0.3525, 0.714, 0.2217], ["H", "4e", -0.0109, 0.5374, 0.7414], ["H", "4e", 0.1331, 0.7388, 0.0118], ["H", "4e", 0.233, 0.189, 0.5449], ["H", "4e", 0.3267, -0.0108, 0.0763], ["H", "4e", 0.3437, 0.6512, 0.8166], ["H", "4e", 0.4964, 0.7565, 0.1707], ["O", "4e", 0.41, 0.1276, 0.9426], ["N", "4e", 0.2035, 0.0628, 0.0784], ["Cl", "4e", 0.3758, 0.542, 0.1059]], "relaxed_in": "r²SCAN+rVV10", "starting_structure": "a measured one from the Crystallography Open Database"}, "ground_state": {"method": "r²SCAN+rVV10", "program": "dft", "energy_above_hull_meV_per_atom": 254, "magnetic_order": "none"}, "notes_on_the_results": {"notes": ["Every transition is moved up by 0.77 eV, which makes the least direct gap 4.19 eV, as in HSE06. That is also its band gap.", "The transition across r²SCAN+rVV10's least direct gap, at the zone-boundary point k = (0.5, 0, 0), is weak: its Kane energy 2|p|²/m is 0.36 eV, as a mean over polarisations. The first transition at that point whose mean Kane energy is 1 eV or more lies 0.49 eV higher.", "Some polarisation reaches 1 per μm at 4.19 eV, and at 4.31 eV all of them do, a spread of 0.13 eV. The first polarisation lies at 41° from a and the last at 42° from c, 90° apart.", "Up to 11 eV, the mean ε₂, smoothed by 0.1 eV, has 5 peaks, of which the lowest in energy and the most prominent are 4.1 at 5.2 eV, 4.9 at 5.8 eV, 1.9 at 7.1 eV and 3.1 at 10.7 eV.", "The remaining notes are on the crystal's structure and ground state.", "Its cell's a ends 7% shorter than in the measured structure from which it began. The calculation leaves out thermal and zero-point expansion."]}, "run_times": {"this_property": ["HSE06 single point with band energies (68 atoms, 10 k-points, bands at 6 k-points): 34 s on 32 vCPUs (Intel Xeon).", "r²SCAN+rVV10 single point with independent-particle optics (68 atoms, 24 k-points, 280 bands, k·p interpolation between the k-points): 58 s on 16 vCPUs (Intel Xeon).", "r²SCAN+rVV10 single point with independent-particle optics (68 atoms, 24 k-points, 1 k-point for the optics, 96 empty bands): 28 s on 16 vCPUs (Intel Xeon).", "Together these used 41 vCPU-minutes."]}}